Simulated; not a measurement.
{"formula": "Ti2TaSb", "space_group": "Ama2", "property": "relaxed structure and formation energy", "method": {"name": "r²SCAN", "program": "dft", "known_error": "On compounds other than oxides and halides in our tests, it missed measured formation enthalpies by 0.06 eV per atom and volumes by 1.6% on average. Its competing phases and elements may have used any of our builds. Put on one zero, their energies agreed within 0.13 meV per atom in nine of ten, but about one magnetic run in fifty ended in another state."}, "notes": ["A learned potential took the relaxation's first steps, and DFT finished it. No distortion of lower symmetry was looked for, except any that an order of spins or orbitals brings, so the crystal may be unstable against one.", "The values with spin–orbit coupling rest on a further run, with no atom moved and the spins started along c. All the others leave it out.", "The hull is built from a list of measured and predicted phases of these elements, in the same method. Most of those were relaxed by a learned potential and then loosely by DFT, which in a few left the potential's cell as it was.", "In our tests the cohesive energies of 22 transition metals missed by 0.4 eV per atom on average, and a compound carries its elements' errors in proportion.", "The states at the Fermi level are averaged over about 0.1 eV.", "A label such as Ti1 counts that element's sites, in the structure's order.", "The formation energy is relative to ω-Ti (lower in r²SCAN than its usual form), bcc Ta and rhombohedral Sb.", "Our list of phases has no other structure of this formula, so none was compared.", "r²SCAN can give a metal moments that are too large, or that the real one lacks, and can choose the wrong order."], "structure": {"cell": {"a": 5.225, "b": 7.418, "c": 7.408}, "sites": [["Ti", "4a", 0, 0, 0], ["Ti", "4b", 0.25, 0.1296, 0.389], ["Ta", "4b", 0.25, 0.3809, 0.1365], ["Sb", "4b", 0.25, 0.2575, 0.7592]], "relaxed_in": "r²SCAN", "before_relaxation": {"source": "a calculated one from the Open Quantum Materials Database", "space_group": "Ama2", "cell": {"a": 5.186, "b": 7.436, "c": 7.438}, "sites": [["Ti", "4a", 0, 0, 0], ["Ti", "4b", 0.25, 0.1308, 0.3909], ["Ta", "4b", 0.25, 0.3812, 0.1374], ["Sb", "4b", 0.25, 0.2606, 0.7599]]}}, "values": {"formation_energy_eV_per_atom": -0.332, "energy_above_hull_meV_per_atom": 83, "cohesive_energy_eV_per_atom": 5.3, "band_gap_eV": 0.0, "states_at_fermi_level_per_eV_per_atom": 0.84, "unenhanced_sommerfeld_coefficient_mJ_per_K2_per_mol_of_atoms": 1.98, "density_g_per_cm3": 9.22, "volume_Å3_per_atom": 17.94, "magnetic_order": "ferromagnetic", "kind_of_order_is_decided_in_this_method": true, "net_moment_μB_per_formula_unit": 1.66, "formation_energy_with_spin_orbit_eV_per_atom": -0.33, "band_gap_with_spin_orbit_eV": 0.0, "states_at_fermi_level_with_spin_orbit_per_eV_per_atom": 0.85, "dimensions_of_bonding": 3, "is_polar": true, "nearest_neighbours_Å": {"Ti–Ta": 2.6, "Ti–Ti": 2.61, "Ti–Sb": 2.9}, "neighbours": {"Ti1": "6 Ti (2 at 2.61, 2 at 3.15 and 2 at 3.31 Å), 4 Sb (2 at 2.92 and 2 at 2.94 Å) and 4 Ta (2 at 3.12 and 2 at 3.27 Å)", "Ti2": "4 Ta (1 at 2.60, 1 at 2.64 and 2 at 3.19 Å), 4 Sb (1 at 2.90, 2 at 2.91 and 1 at 2.92 Å) and 6 Ti (2 at 3.15, 2 at 3.24 and 2 at 3.31 Å)", "Ta": "8 Ti (2 at 2.60 to 2.64 and 6 at 3.12 to 3.27 Å), 4 Sb (2 at 2.94 and 2 at 2.95 Å) and 2 Ta at 3.15 Å", "Sb": "8 Ti at 2.90 to 2.94 Å and 4 Ta (2 at 2.94 and 2 at 2.95 Å) [icosahedron]"}, "lowest_mixture_of_other_formulas": [{"formula": "Ti2Sb", "space_group": "Cmce", "share_of_atoms": 0.75, "formation_energy_eV_per_atom": -0.551, "structure_is_from": "our own calculations"}, {"formula": "Ta", "space_group": "P-42_1m", "share_of_atoms": 0.25, "formation_energy_eV_per_atom": -0.01, "lies_below_the_elements_reference": true, "structure_is_from": "the Materials Project"}], "energy_above_that_mixture_meV_per_atom": 83}, "run_times": {"relaxation_and_ground_state": ["The learned potential PET-MAD, first guess at the structure, which DFT may not use (8 atoms): 14 s on 4 vCPUs (AMD EPYC).", "r²SCAN single point, 7 runs (8 atoms): from 15 s (54 k-points, spin-polarised) to 62 s (600 k-points) on 4 vCPUs (Intel Xeon), summing to 4.5 min.", "r²SCAN single point, 8 runs (spin-polarised): from 16 s (16 atoms, 120 k-points, light settings) to 1.7 min (16 atoms, 128 k-points, light settings) on 16 vCPUs, summing to 6.8 min.", "r²SCAN relaxation, 5 runs: from 11 s (8 atoms, 250 k-points, 10 steps) to 2.6 min (16 atoms, 5×5×5 k-mesh, spin-polarised, 6 steps) on 16 vCPUs (AMD EPYC), summing to 6.9 min.", "r²SCAN single point with band energies (8 atoms, 600 k-points, bands at 272 k-points, spin-polarised): 37 s on 16 vCPUs (AMD EPYC).", "r²SCAN single point with density of states (8 atoms, 128 k-points, 1,024-point k-mesh for the density of states, spin-polarised): 16 s on 16 vCPUs (AMD EPYC).", "r²SCAN+SOC single point with density of states (8 atoms, 128 k-points, 1,024-point k-mesh for the density of states): 34 s on 16 vCPUs (AMD EPYC).", "Together these used 4.4 vCPU-hours."]}}